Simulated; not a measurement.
{"formula": "CoGaCr2O6", "space_group": "R3", "property": "surface energy and band edges", "of": {"face": "(1 0 -1 1)", "terminations": ["O, with Cr at 0.42 Å, O at 0.76 Å and Ga at 1.24 Å beneath it as cut", "O, with Co at 0.42 Å, O at 0.81 Å and Cr at 1.22 Å beneath it as cut"]}, "method": {"name": "r²SCAN+U (U = 2.3 eV on Co and 1 eV on Cr) on a slab, with HSE06 for the band edges that are marked so", "program": "dft"}, "notes": ["The cut breaks 12.9 Cr–O (1.98 to 2.02 Å), 8.6 Co–O (1.93 to 1.95 Å) and 4.3 Ga–O (2.09 Å) bonds per nm², for the two new faces together.", "The slab's two sides differ, so its energy and stress are their means, and any pair of numbers is in the order of the terminations.", "With a U, the d or f electrons at a face may have several states, and no other was sought.", "The slab is bare and stoichiometric. A learned potential (PET-OMat) chose its cut and starting positions, from which r²SCAN+U relaxed it, with its middle held.", "The remaining notes are on the crystal's structure and ground state.", "In our tests on oxides, the gap in r²SCAN with a U missed measured ones by 0.5 eV on average, and was about as often too wide as too narrow.", "r²SCAN+U can choose the wrong magnetic order, or give one to a crystal that really has none."], "caution": "Some of these results are doubtful; see the notes after them.", "structure": {"cell": {"a": 4.944, "c": 13.394}, "sites": [["Co", "3a", 0, 0, 0], ["Ga", "3a", 0, 0, 0.4888], ["Cr", "3a", 0, 0, 0.1971], ["Cr", "3a", 0, 0, 0.6915], ["O", "9b", 0.0027, 0.3011, 0.0947], ["O", "9b", 0.0098, 0.6978, 0.5961]], "relaxed_in": "r²SCAN+U (U = 2.3 eV on Co and 1 eV on Cr)", "starting_structure": "a calculated one from the Alexandria database", "slab": {"atoms": 50, "thickness_A": 20.4, "surface_cell": {"a": 4.94, "b": 5.3, "gamma": 62.2}}}, "values": {"mean_surface_energy_J_per_m2": null, "ionisation_energy_eV": null, "electron_affinity_eV": null}, "ground_state": {"method": "r²SCAN+U", "program": "dft", "energy_above_hull_meV_per_atom": 58, "magnetic_order": "ferromagnetic"}, "notes_on_the_results": {"notes": ["The slab, or the cell that it's set against, may not have kept the crystal's state of spins and orbitals, since the slab has under a quarter of that cell's gap. So its figures are unreliable, and none is given as a value."], "on_the_method": {"known_error": "None applies, since it gives no value."}}, "run_times": {"this_property": ["The learned potential PET-OMat, first guess at the structure, which DFT may not use (10 atoms): 14 s on 4 vCPUs (AMD EPYC).", "The learned potential PET-OMat, screening and relaxations of candidate slabs, 5 runs (at most 96 atoms): from 43 s (1 face) to 3.9 min (14 faces) on 16 vCPUs, summing to 9.7 min.", "r²SCAN+U single point, 30 runs (spin-polarised): from 29 s (10 atoms, 336 k-points) to 41 min (60 atoms, 88 k-points, cell with vacuum) on 16 vCPUs, summing to 4.5 h.", "r²SCAN+U single point, 5 runs (10 atoms, spin-polarised): from 80 s (120 k-points) to 97 s (150 k-points) on 4 vCPUs (Intel Xeon), summing to 7.3 min.", "r²SCAN+U single point (120 atoms, 49 k-points, spin-polarised, cell with vacuum): 83 min on 32 vCPUs (Intel Xeon).", "r²SCAN+U relaxation in a fixed cell, 8 runs (spin-polarised, cell with vacuum): from 67 s (30 atoms, 16 k-points, 7 steps) to 33 min (80 atoms, 20 k-points, 7 steps) on 16 vCPUs, summing to 72 min.", "r²SCAN+U single point with band energies, 3 runs (spin-polarised, cell with vacuum): from 9.8 min (50 atoms, 36 k-points, bands at 38 k-points) to 40 min (60 atoms, 88 k-points, bands at 29 k-points) on 16 vCPUs (Intel Xeon), summing to 67 min.", "r²SCAN+U single point with band energies (10 atoms, 100 k-points, bands at 1 k-point, spin-polarised): 74 s on 4 vCPUs (Intel Xeon).", "HSE06 single point with band energies (10 atoms, 100 k-points, bands at 8 k-points, spin-polarised): 48 s on 16 vCPUs (AMD EPYC).", "HSE06 single point, 3 runs (spin-polarised, cell with vacuum): from 12 min (30 atoms, 16 k-points) to 17 min (40 atoms, 15 k-points) on 16 vCPUs, summing to 44 min.", "Together these used 169 vCPU-hours.", "These runs were for 8 cuts of its faces together."]}}